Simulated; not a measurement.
{"subject": "Diffusion of one Ru adatom on Co(0001) with Ge in a quarter of its top layer", "series": ["Adatoms on Co(0001) with Ge in a quarter of its top layer, in which the adatom changes", "Ru adatoms on Co(0001), with a solute in a quarter of its top layer, in which the solute changes"], "substrate": "The cell has Co₆₀Ge₄ and one adatom, in 10.06 × 10.06 Å at 60°, and is 22.0 Å high. It was cut from the hcp crystal (a = 2.516 Å in RPBE, and r²SCAN+rVV10's c/a of 1.626), with close-packed rows along x, and its lowest 32 atoms are held. The added element's arrangement is a chosen model, p(2×2), and wasn't compared with others, such as mixed, clustered or misfitted ones. In RPBE the slab's moments of over 0.3 μB are all parallel. The clean slab was relaxed in each semilocal method, also from one random shake, which found nothing lower by over 0.02 eV. No other reconstruction was tried, whatever the real face does.", "method": {"RPBE": "Plane-wave PAW in the DFT code, with a cutoff of 420 eV (the middle of a smooth one), 3 × 3 k-points centred on Γ, Gaussian smearing of 0.15 eV extrapolated to zero, and a dipole correction. Spin is collinear, with a free moment. Each site and saddle is converged to 0.03 eV/Å on DFT's own forces, and each saddle's DFT curvature along its path is negative or nearly zero, unless a doubt says otherwise. Forces had an SCF tolerance of 1e-6 eV an atom, which is looser than the default. Each energy had the default, and the program's search for lower electronic states. In a magnetic slab that search keeps the order of the slab's moments.", "r²SCAN+rVV10": "Converged in the same way at its own lattice constant (-2.1%), with a cutoff of 510 eV. RPBE's points didn't give its barriers, so it had a search of its own, from those paths.", "search": "The learned potential PET-OMat-S v1.0.0, corrected to this case's 23 RPBE points, proposed the structures. From 10 unlike places it found 3 sites and traced 1 path between sites, and 5 exchanges with one surface atom, of which DFT followed the lowest if it came within about 0.6 eV of the hops. Every energy here is DFT's, but which sites a saddle joins, and the stability of each point in other directions, rest on that corrected potential.", "left_out": "The energies have no zero-point or thermal part, and no spin–orbit coupling. The cell is neutral, and the surface has no defects but those named."}, "known_errors": ["No measurement on a strained, capped, alloyed or partly covered metal was compared. Against 87 measured barriers on flat faces, mostly of metals, r²SCAN+rVV10's median error is 26% (0.08 eV), more often too high than too low, which misses our mark of 20%. Between cases that share an adatom or a substrate and differ by over 0.1 eV, it has the right order in 169 of 186 pairs, with a mean error of 47% of the mean difference. The measurements have errors too, and those of different laboratories sometimes differ severalfold. On the 67 that all three have, the median errors are 25% in r²SCAN+rVV10, 26% in PBEsol and 19% in RPBE.", "Against 26 measured adsorption energies of metal atoms, nearly all on metals, r²SCAN+rVV10's median error is 26% (0.53 eV; always guessing the measured median gives 15%), and it binds too strongly in 21. That misses our mark of 10%.", "A harder search from other starts, begun on another potential, was made for 24 random cases of this sort. It changed none of 31 barriers by over 0.03 eV, and 2 more had a value in only one of the searches. Rearranged structures are only met by chance, and it met one over 0.1 eV below the usual search's lowest in 1 of those cases. In one its lowest site was 1.6 eV (20%) higher.", "In 15 random cases on flat metals, two more layers with a finer k-mesh and more vacuum changed barriers by a mean of 0.01 eV (2% of their mean size) and at most 0.03 eV, and adsorption energies by a mean of 0.04 eV (1% or less of their mean size) and at most 0.14 eV. In 1 case the larger cell gave no barrier. In one more the two cells' lowest sites were unlike structures, 2.8 eV apart.", "In 11 random cases on flat metals, a wider cell changed barriers by a mean of 0.01 eV (3% of their mean size) and at most 0.07 eV, and adsorption energies by a mean of 0.04 eV (1% of their mean size) and at most 0.11 eV. In one more the two cells' lowest sites were unlike structures, 1.1 eV apart."], "meanings": "An adsorption energy is from the clean slab and the free atom, and is negative where the atom binds. A barrier for hopping is the highest saddle on the lowest route that was found from the adatom's lowest site to a copy of it, less that site's energy. A structure counts as rearranged, and not as a site, if an atom of the slab has left its place, or if the adatom lies over 2 Å below where it would touch the slab from above (by covalent radii). In an exchange the adatom takes a surface atom's place, and that atom becomes the adatom. Its barrier also counts from the lowest site.", "energies_eV": {"barrier for hopping, in the easiest direction": {"RPBE": 0.203, "r²SCAN+rVV10": 0.33}, "barrier for exchange with a surface atom": {"RPBE": 0.617, "r²SCAN+rVV10": 0.657}, "adsorption energy": {"RPBE": -3.695, "r²SCAN+rVV10": -4.168}, "energy after an exchange, from the adatom's lowest site": {"RPBE": -1.474}}, "rates_per_second": {"about": "At 25, 100, 250 and 400 °C, for crossing one copy of that saddle from the site that its barrier counts from, by transition-state theory with no tunnelling or recrossing. Every method takes RPBE's prefactors, which treat the adatom alone, on a held slab, as a quantum harmonic oscillator. The prefactors haven't been checked against measurements, and an error of 0.1 eV in a barrier changes a rate 49-fold at 25 °C and 5.6-fold at 400 °C.", "hopping, in the easiest direction": {"prefactor": "1.2e12, 1.2e12, 1.2e12, 1.2e12 (from vibrations of 2.3, 2.3 and 5.5 THz at the site, and 4.4 and 5.6 THz across the saddle)", "RPBE": "4.4e8, 2.2e9, 1.3e10, 3.7e10", "r²SCAN+rVV10": "3.2e6, 4.2e7, 8.0e8, 4.1e9"}, "exchange with a surface atom": {"prefactor": "1.2e12, 1.2e12, 1.2e12, 1.2e12 (assumed to be that for hopping in the easiest direction, so these rates may be tenfold off or more)", "RPBE": "4.5e1, 5.6e3, 1.4e6, 2.9e7", "r²SCAN+rVV10": "9.4e0, 1.6e3, 5.7e5, 1.5e7"}}, "routes_in_RPBE": {"barrier for hopping, in the easiest direction": "Routes of this height span the whole plane. On the corrected potential one of them has 2 moves, of 2.6 and 2.6 Å, and advances by (2.5, 4.3) Å.", "barrier for exchange with a surface atom": "On the corrected potential the Ge atom that is pushed out ends 3.3 Å from where the adatom was."}, "sites_and_saddles_in_RPBE": {"lowest site": {"place": "an hcp hollow (above an atom of the second layer)", "nearest_neighbours_A": "3 Co at 2.39", "height_over_the_clean_slab's_outermost_atom_A": 1.57, "most_displaced_atom_of_the_slab": "Co, by 0.07 Å", "adatom's_Bader_charge_e": -0.05, "adatom's_Hirshfeld_moment_muB_along_the_top_layer's": 2.3, "change_in_the_work_function_eV": -0.4, "atoms_around_the_adatom_A": "Ru 0.00 0.00 0.00; Co -1.31 -0.76 -1.85; Co 0.00 1.52 -1.85; Co 1.32 -0.76 -1.85; Ge -2.51 1.45 -1.55; Ge 0.01 -2.90 -1.56; Ge 2.52 1.45 -1.56; Co 0.00 0.00 -3.86"}, "saddle of the hop": {"energy_over_the_lowest_site_eV": 0.203, "place": "0.3 Å from a bridge", "nearest_neighbours_A": "1 Co at 2.26, 1 Ge at 2.36, 1 Co at 2.65, 1 Co at 2.69", "height_over_the_clean_slab's_outermost_atom_A": 1.48, "most_displaced_atom_of_the_slab": "Ge, by 0.29 Å", "adatom's_Bader_charge_e": -0.17, "adatom's_Hirshfeld_moment_muB_along_the_top_layer's": 1.67, "change_in_the_work_function_eV": -0.38, "adatom's_rough_share_of_the_motion_along_the_path": 0.91, "atoms_around_the_adatom_A": "Ru 0.00 0.00 0.00; Co -0.61 1.08 -1.89; Ge 0.90 -1.56 -1.53; Co 1.91 0.82 -1.65; Co -1.67 -1.27 -1.68; Co -3.05 0.88 -1.79; Co 0.78 3.09 -1.78; Co -0.49 -0.57 -3.75; Ge -1.79 3.10 -1.45; Co -0.51 -3.55 -1.81; Co 3.34 -1.33 -1.80; Co 0.76 1.60 -3.80"}, "saddle of the exchange": {"energy_over_the_lowest_site_eV": 0.617, "nearest_neighbours_A": "1 Co at 2.32, 1 Co at 2.33, 1 Ge at 2.36, 1 Co at 2.71, 1 Co at 2.73", "height_over_the_clean_slab's_outermost_atom_A": 0.98, "most_displaced_atom_of_the_slab": "Ge, by 1.91 Å, with its neighbours 1 Co at 2.31, 1 Ru at 2.36, 1 Co at 2.40 Å", "adatom's_Bader_charge_e": -0.22, "adatom's_Hirshfeld_moment_muB_along_the_top_layer's": 1.43, "change_in_the_work_function_eV": -0.08, "adatom's_rough_share_of_the_motion_along_the_path": 0.52, "atoms_around_the_adatom_A": "Ru 0.00 0.00 0.00; Co 1.34 -1.33 -1.34; Co -1.37 -1.34 -1.32; Ge -0.22 2.31 0.41; Co -2.22 0.99 -1.19; Co 2.24 0.98 -1.22; Co -0.03 -0.39 -3.15; Co 1.21 3.21 -1.31; Co -0.03 -3.44 -1.29; Co -1.31 3.32 -1.35; Co 1.22 1.75 -3.27; Co -1.26 1.76 -3.26; Co 3.75 -1.13 -1.30; Co -3.77 -1.12 -1.29; Co 2.47 -0.44 -3.30; Co -2.51 -0.43 -3.28"}, "end of the exchange": {"energy_over_the_lowest_site_eV": -1.474, "nearest_neighbours_A": "1 Ge at 2.45, 2 Co at 2.51, 5 Co at 2.54, 2 Co at 2.64", "height_over_the_clean_slab's_outermost_atom_A": -0.21, "most_displaced_atom_of_the_slab": "Ge, by 2.26 Å, with its neighbours 2 Co at 2.42, 1 Ru at 2.45 Å", "place": "in the place of the atom that it pushed out", "adatom's_Bader_charge_e": -0.36, "adatom's_Hirshfeld_moment_muB_along_the_top_layer's": 0.64, "change_in_the_work_function_eV": 0.06, "atoms_around_the_adatom_A": "Ru 0.00 0.00 0.00; Ge -1.41 0.81 1.84; Co 2.51 0.02 -0.10; Co 1.23 -2.18 -0.10; Co -0.05 -1.45 -2.08; Co 1.23 0.77 -2.08; Co -1.32 -2.17 -0.09; Co -1.31 0.75 -2.05; Co 1.22 2.23 -0.09; Co -2.63 -0.01 -0.08; Co -1.31 2.28 -0.08; Co 2.46 -1.42 -2.09; Co -2.54 -1.43 -2.10; Co -0.03 2.92 -2.10; Co -0.04 0.02 -4.15"}, "other site 1": {"energy_over_the_lowest_site_eV": 0.02, "place": "a bridge", "nearest_neighbours_A": "2 Co at 2.33, 1 Ge at 2.61, 1 Co at 2.71", "height_over_the_clean_slab's_outermost_atom_A": 1.55, "most_displaced_atom_of_the_slab": "Ge, by 0.18 Å", "adatom's_Bader_charge_e": -0.09, "adatom's_Hirshfeld_moment_muB_along_the_top_layer's": 2.03, "change_in_the_work_function_eV": -0.41, "atoms_around_the_adatom_A": "Ru 0.00 0.00 0.00; Co -0.65 -1.22 -1.88; Co 0.73 1.17 -1.88; Ge 1.92 -1.11 -1.38; Co -1.79 1.04 -1.74; Ge -3.13 -1.13 -1.55; Ge -0.59 3.28 -1.55; Co 0.69 -3.31 -1.88; Co 3.21 1.05 -1.88; Co 0.70 -0.40 -3.83"}, "other site 2": {"energy_over_the_lowest_site_eV": 0.037, "place": "an fcc hollow (above no atom of the second layer)", "nearest_neighbours_A": "3 Co at 2.39", "height_over_the_clean_slab's_outermost_atom_A": 1.58, "most_displaced_atom_of_the_slab": "Co, by 0.08 Å", "adatom's_Bader_charge_e": -0.05, "adatom's_Hirshfeld_moment_muB_along_the_top_layer's": 2.28, "change_in_the_work_function_eV": -0.41, "atoms_around_the_adatom_A": "Ru 0.00 0.00 0.00; Co 1.31 0.75 -1.85; Co -1.31 0.75 -1.85; Co 0.00 -1.52 -1.85; Ge 0.00 2.90 -1.54; Ge 2.51 -1.46 -1.54; Ge -2.52 -1.46 -1.55; Co 0.00 1.45 -3.87; Co 1.26 -0.73 -3.87; Co -1.27 -0.73 -3.87"}}, "in_the_other_searches": {"r²SCAN+rVV10": {"lowest site": {"place": "an fcc hollow (above no atom of the second layer)", "nearest_neighbours_A": "3 Co at 2.36", "size_of_the_adatom's_moment_muB": 2.45}, "saddle of the easiest hop": {"place": "0.3 Å from a bridge", "nearest_neighbours_A": "1 Co at 2.24, 1 Ge at 2.35, 1 Co at 2.62", "size_of_the_adatom's_moment_muB": 1.97}}}, "clean_surface": {"work_function_eV": {"RPBE": 4.5, "r²SCAN+rVV10": 4.54}, "top_layer's_d_band_centre_from_the_Fermi_level_eV": {"RPBE": {"Co": -1.45}}, "largest_Hirshfeld_moment_of_an_atom_muB": {"RPBE": 1.82, "r²SCAN+rVV10": 1.81}}, "free_atom": {"moment_muB": {"RPBE": 4.0, "r²SCAN+rVV10": 4.0}}, "run_times": ["r²SCAN+rVV10 relaxation of a bulk metal in the DFT code (2 atoms): 14 s on 8 vCPUs (AMD EPYC).", "r²SCAN+rVV10 relaxation of a clean slab (64 atoms): 341 s on 16 vCPUs (AMD EPYC).", "RPBE relaxation of a bulk metal in the DFT code (2 atoms): 13 s on 8 vCPUs (AMD EPYC).", "RPBE relaxation of a clean slab, 2 runs (64 atoms): 35 to 158 s each on 16 vCPUs (AMD EPYC).", "search for sites and paths on the learned potential PET-OMat-S v1.0.0 (65 atoms): 150 s on 8 vCPUs (AMD EPYC).", "RPBE single points that steer the search in the DFT code, 7 runs (65 atoms): 59 to 279 s each on 16 vCPUs (AMD EPYC, AMD EPYC 9755, Intel Xeon).", "search for sites and paths on the learned potential PET-OMat-S v1.0.0, corrected to the DFT points so far, 11 runs (65 atoms): 155 to 347 s each on 8 vCPUs (AMD EPYC, Intel Xeon).", "RPBE points that settle a minimum, and its search for lower states, in the DFT code, 4 runs (65 atoms): 174 to 300 s each on 16 vCPUs (AMD EPYC 9755, Intel Xeon).", "RPBE points that settle a saddle, and its search for lower states, in the DFT code, 2 runs (65 atoms): 295 to 614 s each on 16 vCPUs (AMD EPYC, Intel Xeon).", "RPBE single point of a clean slab, with the search for lower states, in the DFT code (64 atoms): 153 s on 16 vCPUs (AMD EPYC).", "RPBE states of a free atom in the DFT code (1 atoms): 16 s on 8 vCPUs (AMD EPYC).", "RPBE single points for the adatom's vibrations in the DFT code, 2 runs (65 atoms): 242 to 596 s each on 16 vCPUs (Intel Xeon).", "r²SCAN+rVV10 single point of a clean slab, with the search for lower states, in the DFT code (64 atoms): 288 s on 16 vCPUs (AMD EPYC).", "r²SCAN+rVV10 states of a free atom in the DFT code (1 atoms): 43 s on 8 vCPUs (AMD EPYC).", "r²SCAN+rVV10 points that settle a minimum, and its search for lower states, in the DFT code, 4 runs (65 atoms): 450 to 692 s each on 16 vCPUs (AMD EPYC, Intel Xeon).", "r²SCAN+rVV10 points that settle a saddle, and its search for lower states, in the DFT code, 2 runs (65 atoms): 571 to 1,470 s each on 16 vCPUs (AMD EPYC, AMD EPYC 9755).", "r²SCAN+rVV10 single points that steer the search in the DFT code, 4 runs (65 atoms): 157 to 410 s each on 16 vCPUs (AMD EPYC 9755, Intel Xeon, Intel Xeon 6975P-C)."]}